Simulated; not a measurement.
{"formula": "Sc4AuC2S", "space_group": "P-6m2", "property": "magnetic ordering temperature, exchange couplings and magnons", "method": {"name": "r²SCAN linear response, with a classical Monte Carlo", "program": "The DFT code and UppASD 6.0.2"}, "notes": ["The spins are turned slightly, with all the electrons free to relax, and the energy is mapped on E = −Σ J e·e over pairs of unit vectors, so a positive J favours parallel spins.", "The model leaves out anisotropy, which can hold a collinear order against a small gain.", "The Curie–Weiss temperature is much rougher than an ordering temperature, and can have the wrong sign where couplings compete.", "A coupling's neighbours are the number of such pairs that an atom of its first site has, on average.", "An element's sites are numbered as they come in the structure.", "The values leave out spin–orbit coupling."], "caution": "Some of these results are doubtful; see the notes after them.", "values": {"curie_temperature_K": null, "mean_field_temperature_K": null, "curie_weiss_temperature_K": 83, "model_keeps_the_order": false, "magnon_bandwidth_meV": null, "mean_spins_with_what_they_induce_μB": {"Sc2": 0.26, "Au": 0.11}, "chief_couplings": [{"pair": "Sc2–Au", "distance_Å": 2.91, "neighbours": 3, "J_meV": 0.36}, {"pair": "Sc2–Au", "distance_Å": 4.5, "neighbours": 3, "J_meV": 0.05}, {"pair": "Sc2–Sc2", "distance_Å": 3.43, "neighbours": 6, "J_meV": 1.71}, {"pair": "Sc2–Sc2", "distance_Å": 4.28, "neighbours": 1, "J_meV": 4.22}, {"pair": "Sc2–Sc2", "distance_Å": 5.48, "neighbours": 6, "J_meV": 1.64}, {"pair": "Sc2–Sc2", "distance_Å": 6.86, "neighbours": 6, "J_meV": -0.14}, {"pair": "Sc2–Sc2", "distance_Å": 12.62, "neighbours": 2, "J_meV": -0.04}, {"pair": "Sc2–Sc2", "distance_Å": 12.62, "neighbours": 6, "J_meV": 0.03}, {"pair": "Au–Au", "distance_Å": 3.43, "neighbours": 6, "J_meV": 0.0}]}, "structure": {"cell": {"a": 3.428, "c": 12.628}, "sites": [["Sc", "2g", 0, 0, 0.3609], ["Sc", "2h", "1/3", "2/3", 0.1694], ["Au", "1a", 0, 0, 0], ["C", "2i", "2/3", "1/3", 0.2626], ["S", "1d", "1/3", "2/3", 0.5]], "relaxed_in": "r²SCAN", "starting_structure": "a calculated one from the Open Quantum Materials Database"}, "ground_state": {"method": "r²SCAN", "program": "dft", "energy_above_hull_meV_per_atom": 19, "magnetic_order": "ferromagnetic", "kind_of_order_is_decided_in_this_method": false}, "notes_on_the_results": {"notes": ["No d or f shell in it has a moment of over 0.25 μB, so the model takes the atoms with the largest moments for its spins. Such moments needn't act as rigid spins, so its temperatures may be far off.", "In this calculation it is a metal. The spins of Au are given the atoms' own moments, by Hirshfeld's partitioning, since the DFT code's figure for the moment that turns with each is much smaller, or of the other sign. The magnons depend on that choice, and are rough.", "All of one atom's couplings add up to: Sc2 +23.4, Au +2.02 meV. The model fades them out between 12 and 24 Å, and each sum is of the faded ones, though the chief couplings are given whole.", "Cooled in UppASD, the model ends in another collinear order, 0.25 meV per spin below this order. That gain is 3.0% of the cooled state's energy. In that state the Sc2–Sc2 pairs at 9.03 Å that are parallel in this order have a mean cosine of −1.00, and the Sc2–Sc2 pairs at 13.08 Å that are parallel in this order have a mean cosine of 0.00.", "In a classical Monte Carlo (UppASD) the cooled state orders at 59 K, against 90 K in mean field. Since that state isn't the collinear order that was calculated, neither of its temperatures is given as a value. Moments this small change their size as they turn, which the model leaves out, so the temperatures may be wrong by a factor of two or more.", "The response is on a k-mesh of 900 points, with a smearing of 0.1 eV.", "A metal's distant couplings converge slowly. In our test on 142 metals of up to 16 atoms, by the force theorem, a k-mesh 1.5 times as fine, with the couplings faded out by 36 Å, changed the mean-field temperature by a median 1%. It changed those stiffnesses and magnon speeds that we would give as values by a median 3%, and one in ten by over 14%, and it reversed the order's stability against small turns in 9 of the metals.", "The remaining notes are on the crystal's structure and ground state.", "The magnetic order is undecided, since a rougher run with opposed spins, which are slight within the atomic spheres, ended near or below parallel spins and wasn't followed up. DFT often gives a metal weak moments that the real one lacks, so this one's may not be real."]}, "run_times": {"this_property": ["r²SCAN single point (8 atoms, 192 k-points, spin-polarised, light settings): 12 s on 4 vCPUs (AMD EPYC).", "r²SCAN single point with exchange couplings (8 atoms, 900 k-points, spin-polarised): 14 min on 8 vCPUs (Intel Xeon).", "UppASD, classical Heisenberg Monte Carlo temperature scan with the model's ground state (3 spins and 1,972 couplings per cell, supercells of some thousands of spins): 11 min on 2 vCPUs (AMD EPYC).", "Together these used 2.3 vCPU-hours."]}}